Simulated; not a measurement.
{"formula": "Ni2AuIn", "space_group": "P4/mmm", "property": "Bader charges", "method": {"name": "r²SCAN, with Bader's analysis of the density", "program": "our DFT code", "known_error": "In our tests on over 100 crystals, our DFT code's and VASP's mean charges of an element differed by 0.01 e in the median, and by about 0.3 e at most, in perchlorates, where our DFT code's match a calculation with all the electrons."}, "notes": ["A Bader charge is not an oxidation state: in a salt it's usually smaller, and in an alloy it also counts how the atoms share the space.", "Our own script averages the atoms' charges, and gives any maximum of the density on a bond between two like atoms of a non-metal or metalloid to those atoms.", "Electrons between the atoms, as in an electride, count as an atom's unless the density has a maximum there.", "The values leave out spin–orbit coupling."], "values": {"mean_charges_e": {"Ni": 0.0, "Au": -0.69, "In": 0.7}, "mean_basin_volumes_Å3": {"Ni": 12.1, "Au": 18.8, "In": 14.5}}, "structure": {"cell": {"a": 4.004, "c": 3.584}, "sites": [["Ni", "2e", 0, 0.5, 0.5], ["Au", "1a", 0, 0, 0], ["In", "1c", 0.5, 0.5, 0]], "relaxed_in": "r²SCAN", "starting_structure": "a calculated one from the Alexandria database"}, "ground_state": {"method": "r²SCAN", "program": "our DFT code", "energy_above_hull_meV_per_atom": 44, "magnetic_order": "none"}, "run_times": {"this_property": ["Our DFT code, r²SCAN single point with Bader charges (4 atoms, 3,718 k-points): 28 s on 4 vCPUs (AMD EPYC)."]}}